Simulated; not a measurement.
{"title": "Selective deposition: the packing of a layer of MeSO₃H [methanesulfonic acid] on amorphous Si₃N₄ with 4.3 NH₂ and 4.3 NH per nm²", "series": [{"series": "Selective deposition: a layer of MeSO₃H [methanesulfonic acid] on each surface", "what_changes": "the surface"}, {"series": "Selective deposition: a layer of each inhibitor on amorphous Si₃N₄ with 4.3 NH₂ and 4.3 NH per nm²", "what_changes": "the inhibitor"}], "layer": "a layer of CH₃SO₃ from MeSO₃H, held by O–Si bonds, in place of some of the face's NH₂", "equation": "MeSO₃H + NH₂* → CH₃SO₃* + NH₃", "notation": "A star marks what is bound to the surface.", "method": {"slab": "The slab was cut from a glass that learned NEP potentials quenched from the melt, and that r²SCAN+rVV10 relaxed to zero stress. Its lower part is held, and the cut bonds there are capped with H. The learned PET-MAD-S 1.6 annealed both the glass and the slab's top, and r²SCAN+rVV10 then chose among several forms. For this record DFT relaxed all but the 39 held atoms of the slab's 105 (Si₃₁N₄₆H₂₈), in a periodic cell of 10.73 by 10.87 Å at 87° (1.16 nm²) that is 27.5 Å high.", "dft": "Plane-wave PAW DFT, with a cutoff of 540 eV (around which the plane waves fade out), the Γ point alone, Gaussian smearing of 0.01 eV and a dipole correction. Each gas is one molecule in a box, at the same cutoff. Structures were converged on r²SCAN+rVV10's own forces, nearly always to 0.04 eV/Å, and to 0.1 unless a doubt says otherwise, by our optimiser, in which a learned potential only chooses the next point. Each energy is then a single point with a search for lower electronic states, magnetic ones included. The values in HSE06-D3(BJ), optB88-vdW, rev-vdW-DF2 and ωB97M-V are such single points on r²SCAN+rVV10's structures, and not those methods' own minima or saddles.", "form": "Its form is the product of a first reaction on the clean face: condensation of its O–H with the face's N–H group. Our rule on r²SCAN+rVV10's rates picked it as the likeliest to last, of the forms that were calculated.", "search": "Molecules were added one at a time, from 405 starts in all, which the potential PET-MAD (PET-MAD-S 1.6, learned from r²SCAN without spin), with D3(BJ) added, relaxed and ranked. In that search each took the lowest site that was left, and the earlier ones kept theirs, though DFT may have preferred other sites at each coverage. The best were also annealed from 450 K with a second learned potential. At each listed coverage DFT took a few steps from the best few of each search, and relaxed the lowest. A lower packing may exist."}, "known_errors": ["This method's transition states missed our check against measurements: r²SCAN+rVV10 put 18 of 19, mostly of small molecules on silicon and metals, lower against the gas than experiments do, and was off by 0.38 eV on average (76% of their mean size, or 3.7 decades in a rate at 250 °C), and rev-vdW-DF2 by 0.30 eV (59%). A second check judged r²SCAN+rVV10's mean errors by pass marks that we fixed beforehand. Its measurements are mostly of small molecules, and its desorptions mostly of weakly bound ones, near 200 K. The 55 free-energy barriers to desorption from metals were 22% off, mostly too high, which passes, but is no better than guessing one value for all (rev-vdW-DF2 was 30% off, mostly too low, and misses). Without Au and Ag r²SCAN+rVV10's error is 32%, which would miss. The 31 on bare oxides and graphite were 18% off, which passes (rev-vdW-DF2 was 29% off, and misses). The 20 prefactors of desorption were 1.5 decades off, mostly too high, which only just passes, but is no better than guessing one value for all. The 16 free-energy barriers to a first reaction on metals were 26% off, mostly too low, which misses (rev-vdW-DF2 was 26% off, mostly too low, and misses). The 14 free-energy barriers to a layer's decomposition on metals were 51% off, mostly too high, which misses, and is no better than guessing one value for all (rev-vdW-DF2 was 50% off, and misses). The worst was four times too high, in a perfect layer that left its fragments no free site, and 3 more layers gave no value. The 10 chances that a precursor reacts at a collision were 4.2 decades off, too high in 8, which misses, and is no better than guessing one value for all (rev-vdW-DF2 was 4.0 decades off, too high in 8, and misses). About half of those references are our estimates from the dose that saturates a face, whereas the calculation is for its best site. The 12 chances that H₂ or CH₄ reacts at a collision with a metal were 1.6 decades off, too high in 12, which passes (rev-vdW-DF2 was 1.0 decades off, too high in 10, and passes). The 43 full layers' densities were 27% off, which misses. On metals the outcome was right for 42 of 43 molecules that react on heating, and 18 of 27 that leave whole, which misses. Another 5 of its slowest cases hadn't ended. No rate was checked for a precursor of Mo, Ru or Hf, on a native oxide, or for any precursor on a layer.", "Of 30 random early layers that were searched again, twice as hard and from another seed, 28 (nine on conductors) were compared in r²SCAN+rVV10, as the other two had since been given another form. The full layer's count changed in 10 (36%), by one molecule in seven and by two in three, so its density is rough. At the same coverage the mean energy of adding moved by 0.05 eV on average (4% of its mean size), either way. The first molecule's moved by over 0.1 eV in five, and by 0.69 eV (32%) at most.", "This is one patch of 1.2 nm² of one glass, whose sites differ from each other and from other patches'. Its top has tetrahedra that share an edge, which may be unusually reactive.", "Every molecule takes one form, that of the first on the clean face, and counts only if it lies about as close to the face as that. Later reactions, such as further bonds to the face or cross-links, are left out, as are the barriers to adding each molecule. The cell holds a whole number of molecules, so the density comes in steps of 0.86 per nm². A real layer has disorder and gaps that so small a cell can't show.", "Energies are electronic ones, extrapolated to no smearing, with no zero-point, thermal or entropy terms and no spin–orbit coupling. They hold for this slab and coverage, and the slab's size wasn't varied for this case.", "These are calculated steps on ideal slabs, and no forecast of whether or where a film grows, even where the methods agree. A rule that we built on such steps called 22 of 50 published cases of selective deposition rightly (44%), where always saying “no selectivity” gets 25.", "The Si₃N₄ slab isn't in its lowest form. The values here count from the slab as it was prepared, unless they say otherwise."], "coverages": {"about": "An energy of adding is the equation's, for each molecule that was added since the row before, and is negative where that is favourable. Heights are those of each molecule's top atom above the clean face's four highest heavy atoms. The hidden share and the widest opening (a circle's diameter) are of the molecules' van der Waals spheres, seen from straight above. The spacing is the mean distance to the nearest molecule's foot. Charges are Bader's, for each molecule's largest fragment. All but the energies are r²SCAN+rVV10's.", "in_order": [{"molecules": 0, "per_nm2": 0.0, "protons_on_the_face": {"N–H": 15}, "dipole_e_Å": 0.48, "levels_from_the_vacuum_eV": {"highest_filled": -4.53, "lowest_empty": -0.76}}, {"molecules": 1, "per_nm2": 0.9, "energy_of_adding_eV": {"r²SCAN+rVV10": -1.12, "rev-vdW-DF2": -1.02, "optB88-vdW": -1.16, "HSE06-D3(BJ)": -1.19, "ωB97M-V": -1.2}, "bonds_to_the_face": {"O–Si": {"for_each_molecule": 1.0, "mean_Å": 1.73}}, "hydrogen_bonds": {"the face's N–H to its O": {"for_each_molecule": 1.0, "mean_Å": 2.15}}, "heights_Å": [2.6], "spacing_Å": 10.7, "hidden_share": 0.19, "widest_opening_Å": 9.3, "charge_e": -0.9, "protons_on_the_face": {"N–H": 13}, "dipole_e_Å": 0.31, "levels_from_the_vacuum_eV": {"highest_filled": -4.77, "lowest_empty": -0.86}}, {"molecules": 2, "per_nm2": 1.7, "bonds_to_the_face": {"O–Si": {"for_each_molecule": 1.0, "mean_Å": 1.71}}, "hydrogen_bonds": {"the face's N–H to its O": {"for_each_molecule": 1.0, "mean_Å": 2.28}}, "heights_Å": [3.0, 3.1], "spacing_Å": 5.7, "hidden_share": 0.39, "widest_opening_Å": 6.0, "charge_e": -0.89, "protons_on_the_face": {"N–H": 11}, "dipole_e_Å": 0.22, "levels_from_the_vacuum_eV": {"highest_filled": -4.94, "lowest_empty": -0.85}}, {"molecules": 3, "per_nm2": 2.6, "bonds_to_the_face": {"O–Si": {"for_each_molecule": 1.0, "mean_Å": 1.69}}, "hydrogen_bonds": {"the face's N–H to its O": {"for_each_molecule": 1.0, "mean_Å": 2.13}}, "heights_Å": [2.6, 2.7, 3.3], "spacing_Å": 4.0, "hidden_share": 0.58, "widest_opening_Å": 4.8, "charge_e": -0.89, "protons_on_the_face": {"N–H": 9}, "dipole_e_Å": -0.19, "levels_from_the_vacuum_eV": {"highest_filled": -5.59, "lowest_empty": -1.44}}, {"molecules": 4, "per_nm2": 3.4, "is": "the full layer", "bonds_to_the_face": {"O–Si": {"for_each_molecule": 1.0, "mean_Å": 1.69}}, "hydrogen_bonds": {"the face's N–H to its O": {"for_each_molecule": 0.8, "mean_Å": 2.13}}, "heights_Å": [2.7, 2.8, 2.9, 3.3], "spacing_Å": 4.0, "hidden_share": 0.76, "widest_opening_Å": 2.8, "charge_e": -0.88, "protons_on_the_face": {"N–H": 7}, "dipole_e_Å": -0.26, "levels_from_the_vacuum_eV": {"highest_filled": -5.67, "lowest_empty": -1.65}}, {"molecules": 5, "per_nm2": 4.3, "is": "one more than the full layer", "bonds_to_the_face": {"O–Si": {"for_each_molecule": 1.0, "mean_Å": 1.68}}, "hydrogen_bonds": {"the face's N–H to its O": {"for_each_molecule": 1.0, "mean_Å": 2.07}}, "heights_Å": [2.6, 2.6, 2.7, 3.1, 3.1], "spacing_Å": 3.3, "hidden_share": 0.86, "widest_opening_Å": 1.7, "charge_e": -0.87, "protons_on_the_face": {"N–H": 5}, "dipole_e_Å": -0.38, "levels_from_the_vacuum_eV": {"highest_filled": -5.82, "lowest_empty": -1.95}}]}, "full_layer": {"criterion": "By our own criterion the layer is full once further molecules would each gain over 0.8 eV less than the first, on average. That includes 0.1 eV, as its first molecule lies deeper than in the separate calculation on the clean face. The rest is, roughly and within bounds of our own, how much more weakly a molecule could bind and still be taken up and stay at 200 °C.", "molecules": 4, "per_nm2": 3.4, "count_by_each_method_among_the_listed_coverages": {"r²SCAN+rVV10": 4, "rev-vdW-DF2": 4, "optB88-vdW": 4, "HSE06-D3(BJ)": 4, "ωB97M-V": 4}}, "values": [{"quantity": "the energy of adding the first molecule", "eV": {"r²SCAN+rVV10": -1.12, "rev-vdW-DF2": -1.02, "optB88-vdW": -1.16, "HSE06-D3(BJ)": -1.19, "ωB97M-V": -1.2}, "agreement": "The slab's 5 methods with dispersion agree on the sign, and span 0.18 eV, or 16% of r²SCAN+rVV10's value."}, {"quantity": "the mean energy of adding a molecule, up to the full layer", "eV": {"r²SCAN+rVV10": -0.96, "rev-vdW-DF2": -0.87, "optB88-vdW": -1.01, "HSE06-D3(BJ)": -1.01, "ωB97M-V": -1.02}, "agreement": "The slab's 5 methods with dispersion agree on the sign, and span 0.15 eV, or 16% of r²SCAN+rVV10's value."}], "structure": {"about": "The full layer as r²SCAN+rVV10 relaxed it, in Å, without the hydrogens on carbon. The vacuum lies along +z.", "cell_in_the_plane": [[10.73, 0.0], [0.59, 10.85]], "molecules": ["C 2.32 4.23 16.18; S 2.50 5.37 14.86; O 1.34 4.93 13.88; O 2.18 6.67 15.36; O 3.76 5.17 14.20", "C 1.14 0.04 16.60; S 0.00 1.17 15.88; O 0.87 1.82 14.74; O -1.10 0.45 15.30; O -0.27 2.23 16.80", "C 8.21 8.87 15.84; S 7.43 7.34 15.42; O 7.01 7.56 13.91; O 8.41 6.29 15.48; O 6.21 7.20 16.15", "C 6.15 3.84 16.08; S 5.83 2.33 15.25; O 6.26 2.75 13.79; O 6.75 1.32 15.71; O 4.43 2.02 15.28"], "atoms_of_the_face_that_they_are_bonded_to": "Si 6.45 1.72 12.46; Si 1.44 4.23 12.33; Si 7.94 7.50 12.50; Si 1.27 1.38 13.18"}, "run_times": ["search for a layer's packing with the learned potential PET-MAD and D3(BJ), 6 runs (113 to 153 atoms): 3 to 458 s each on 32 vCPUs (AMD EPYC, Intel Xeon).", "r²SCAN+rVV10 relaxation, with the learned potential PET-MAD choosing the steps, 3 runs (105 to 120 atoms): 14 to 118 s each on 16 vCPUs (AMD EPYC).", "r²SCAN+rVV10 single point, with a search for lower electronic states, 8 runs (105 to 130 atoms): 32 to 69 s each on 16 vCPUs (AMD EPYC).", "anneals by molecular dynamics, and relaxations with a learned potential, and not DFT, 5 runs (110 to 130 atoms): 124 to 155 s each on one shared H100.", "r²SCAN+rVV10 start of a relaxation, with the learned potential PET-MAD choosing the steps, 25 runs (110 to 130 atoms): 35 to 139 s each on 16 vCPUs (AMD EPYC, Intel Xeon).", "r²SCAN+rVV10 relaxation of a molecule in the DFT code, with the learned potential PET-MAD choosing the steps, 2 runs (4 to 9 atoms): 33 s each on 8 vCPUs (AMD EPYC, Intel Xeon).", "r²SCAN+rVV10 single point of a molecule in the DFT code, with a search for lower electronic states, 2 runs (4 to 9 atoms): 26 to 40 s each on 8 vCPUs (AMD EPYC).", "search for a layer's weakest molecule with the learned potential PET-MAD and D3(BJ) (137 atoms): 96 s on 16 vCPUs (Intel Xeon).", "rev-vdW-DF2 single point, with a search for lower electronic states, 6 runs (105 to 130 atoms): 25 to 53 s each on 16 vCPUs (AMD EPYC).", "optB88-vdW single point, with a search for lower electronic states, 6 runs (105 to 130 atoms): 31 to 58 s each on 16 vCPUs (AMD EPYC).", "HSE06-D3(BJ) single point, with a search for lower electronic states, 6 runs (105 to 130 atoms): 18 to 23 s each on one H200.", "ωB97M-V single point, with a search for lower electronic states, 6 runs (105 to 130 atoms): 26 to 37 s each on one H200.", "rev-vdW-DF2 single point of a molecule in the DFT code, with a search for lower electronic states, 2 runs (4 to 9 atoms): 30 to 33 s each on 8 vCPUs (AMD EPYC, Intel Xeon).", "optB88-vdW single point of a molecule in the DFT code, with a search for lower electronic states, 2 runs (4 to 9 atoms): 31 to 35 s each on 8 vCPUs (AMD EPYC, Intel Xeon).", "HSE06-D3(BJ) single point of a molecule in the DFT code, with a search for lower electronic states, 2 runs (4 to 9 atoms): 34 s each on 8 vCPUs (AMD EPYC, Intel Xeon).", "ωB97M-V single point of a molecule in the DFT code, with a search for lower electronic states, 2 runs (4 to 9 atoms): 91 to 105 s each on 8 vCPUs (AMD EPYC, Intel Xeon)."]}